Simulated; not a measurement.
{"formula": "Sc2Pt5Au", "space_group": "Pbam", "property": "relaxed structure and formation energy", "method": {"name": "r²SCAN", "program": "our DFT code", "known_error": "On alloys and other crystals with few anions or none in our tests, it missed measured formation enthalpies by 0.05 eV per atom and volumes by 1.5% on average. Its competing phases and elements may have used any of our builds. Put on one zero, their energies agreed within 0.13 meV per atom in nine of ten, but about one magnetic run in fifty ended in another state."}, "notes": ["A learned potential took the relaxation's first steps, and DFT finished it. No distortion of lower symmetry was looked for, except any that an order of spins or orbitals brings, so the crystal may be unstable against one.", "The values with spin–orbit coupling rest on a further run, with no atom moved. All the others leave it out. In our tests on six compounds, our DFT code and VASP differed by 0.01 eV per atom on average in the coupling's effect on the formation energy.", "The hull is built from a list of measured and predicted phases of these elements, in the same method. Most of those were relaxed by a learned potential and then loosely by DFT, which in a few left the potential's cell as it was.", "In our tests the cohesive energies of 22 transition metals missed by 0.4 eV per atom on average, and a compound carries its elements' errors in proportion.", "The states at the Fermi level are averaged over about 0.1 eV.", "A label such as Pt1 counts that element's sites, in the structure's order.", "The formation energy is relative to hcp Sc (ferromagnetic in r²SCAN, unlike the real metal; the moments lower that metal by about 40 meV per Sc atom), fcc Pt and fcc Au.", "Our list of phases has no other structure of this formula, so none was compared."], "values": {"formation_energy_eV_per_atom": -1.063, "energy_above_hull_meV_per_atom": 0, "cohesive_energy_eV_per_atom": 6.05, "band_gap_eV": 0.0, "states_at_fermi_level_per_eV_per_atom": 0.41, "unenhanced_sommerfeld_coefficient_mJ_per_K2_per_mol_of_atoms": 0.96, "density_g_per_cm3": 16.33, "volume_Å3_per_atom": 16.04, "magnetic_order": "none", "formation_energy_with_spin_orbit_eV_per_atom": -1.04, "band_gap_with_spin_orbit_eV": 0.0, "states_at_fermi_level_with_spin_orbit_per_eV_per_atom": 0.44, "dimensions_of_bonding": 3, "is_polar": false, "nearest_neighbours_Å": {"Sc–Pt": 2.78, "Pt–Pt": 2.81, "Pt–Au": 2.83}, "neighbours": {"Sc": "10 Pt at 2.78 to 2.89 Å and 2 Au at 2.88 Å [cuboctahedron]", "Pt1": "6 Pt (2 at 2.82 and 4 at 2.83 Å), 4 Sc at 2.83 Å and 2 Au at 2.83 Å [cuboctahedron]", "Pt2": "4 Sc (2 at 2.78, 1 at 2.88 and 1 at 2.89 Å), 6 Pt (2 at 2.81, 2 at 2.83 and 2 at 2.85 Å) and 2 Au at 2.83 Å [cuboctahedron]", "Pt3": "4 Sc (2 at 2.79 and 2 at 2.83 Å), 7 Pt at 2.81 to 2.85 Å and 1 Au at 2.84 Å [cuboctahedron]", "Au": "8 Pt (6 at 2.83 and 2 at 2.84 Å) and 4 Sc at 2.88 Å [cuboctahedron]"}, "shortest_distances_of_other_pairs_Å": {"Sc–Sc": 3.94}, "lowest_mixture_of_other_formulas": [{"formula": "ScPt3", "space_group": "Pm-3m", "share_of_atoms": 0.833, "formation_energy_eV_per_atom": -1.119, "structure_is_from": "the Materials Project"}, {"formula": "ScAu4", "space_group": "I4/m", "share_of_atoms": 0.104, "formation_energy_eV_per_atom": -0.582, "structure_is_from": "the Materials Project"}, {"formula": "ScAu2", "space_group": "I4/mmm", "share_of_atoms": 0.062, "formation_energy_eV_per_atom": -0.874, "structure_is_from": "the Materials Project"}], "energy_above_that_mixture_meV_per_atom": -15}, "structure": {"cell": {"a": 5.668, "b": 11.32, "c": 4.001}, "sites": [["Sc", "4g", 0.2402, 0.129, 0], ["Pt", "2b", 0, 0, 0.5], ["Pt", "4g", 0.2497, 0.3749, 0], ["Pt", "4h", 0.0047, 0.7506, 0.5], ["Au", "2d", 0, 0.5, 0.5]], "relaxed_in": "r²SCAN", "before_relaxation": {"source": "a guess, made by putting other elements into another crystal's structure, and relaxing or resizing it with learned potentials", "space_group": "Pbam", "cell": {"a": 5.654, "b": 11.297, "c": 4.042}, "sites": [["Sc", "4g", 0.233, 0.1305, 0], ["Pt", "2b", 0, 0, 0.5], ["Pt", "4g", 0.2423, 0.3758, 0], ["Pt", "4h", 0.0111, 0.7509, 0.5], ["Au", "2d", 0, 0.5, 0.5]]}}, "notes_on_the_results": {"notes": ["The relaxed crystal is itself among the listed phases, one built by analogy with a form of Sc₂Pd₅Au.", "No lower state came from starting with parallel spins."]}, "run_times": {"relaxation_and_ground_state": ["The learned potential PET-MAD, first guess at the structure, which DFT may not use (16 atoms): 13 s on 4 vCPUs (AMD EPYC).", "Our DFT code, r²SCAN single point, 2 runs (16 atoms): 11 s (120 k-points, light settings) and 22 s (32 k-points, spin-polarised) on 4 vCPUs (AMD EPYC).", "Our DFT code, r²SCAN single point, 3 runs (16 atoms): from 7 s to 17 s (both of those: 120 k-points, spin-polarised, light settings) on 16 vCPUs, summing to 39 s.", "Our DFT code, r²SCAN relaxation (16 atoms, 140 k-points, 5 steps): 15 s on 16 vCPUs (AMD EPYC).", "Our DFT code, r²SCAN single point with band energies (16 atoms, 180 k-points, bands at 170 k-points): 20 s on 16 vCPUs (AMD EPYC).", "Our DFT code, r²SCAN single point with density of states (16 atoms, 72 k-points, 576-point k-mesh for the density of states): 14 s on 16 vCPUs (AMD EPYC).", "Our DFT code, r²SCAN+SOC single point with density of states (16 atoms, 72 k-points, 576-point k-mesh for the density of states): 47 s on 16 vCPUs (AMD EPYC).", "Together these used 39 vCPU-minutes."]}}